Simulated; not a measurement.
{"formula": "Ti8NiPd3", "space_group": "P4/mmm", "property": "electric field gradients and quadrupole couplings", "method": {"name": "r²SCAN", "program": "our DFT code", "known_error": "In our tests on 74 crystals, 83 quadrupole couplings of various elements lay typically 10% from the measured ones, and within 25% four times in five, though small ones can be far off."}, "notes": ["The gradients are for atoms at rest. Vzz is the tensor's principal value of largest size. A coupling is the size of eQVzz/h, for the isotope's tabulated quadrupole moment Q (Stone, IAEA, INDC(NDS)-0833, 2021). A site's number counts its element's sites in the structure's order.", "The gradient at Ni is less sure than the known error says. In our repeats of gradients over 0.3 × 10²¹ V/m² that passed our other checks, our DFT code's and VASP's sizes differed by over a quarter at 17 of 48 sites of Ni and 12 of 44 of Ir, against 4% of all others."], "caution": "Some of these results are doubtful; see the notes after them.", "values": {"sites": {"Ti1": {"Vzz_1e21_V_per_m2": 1.28, "asymmetry": 0.0, "Vzz_axis": "along c", "isotope": "49Ti", "quadrupole_coupling_size_MHz": 7.66, "highest_NQR_line_MHz": 1.64}, "Ti2": {"Vzz_1e21_V_per_m2": 1.79, "asymmetry": 0.0, "Vzz_axis": "along c", "isotope": "49Ti", "quadrupole_coupling_size_MHz": 10.7, "highest_NQR_line_MHz": 2.29}, "Ti3": {"Vzz_1e21_V_per_m2": 2.66, "asymmetry": 0.0, "Vzz_axis": "along c", "isotope": "49Ti", "quadrupole_coupling_size_MHz": 15.9, "highest_NQR_line_MHz": 3.4}, "Ti4": {"Vzz_1e21_V_per_m2": 1.84, "asymmetry": 0.0, "Vzz_axis": "along c", "isotope": "49Ti", "quadrupole_coupling_size_MHz": 11.0, "highest_NQR_line_MHz": 2.35}, "Ni": {"Vzz_1e21_V_per_m2": -2.48, "asymmetry": 0.0, "isotope": "61Ni", "quadrupole_coupling_size_MHz": 9.7, "highest_NQR_line_MHz": 4.85}, "Pd1": {"Vzz_1e21_V_per_m2": -6.4, "asymmetry": 0.0, "isotope": "105Pd", "quadrupole_coupling_size_MHz": 102, "highest_NQR_line_MHz": 30.7}, "Pd2": {"Vzz_1e21_V_per_m2": -6.43, "asymmetry": 0.0, "isotope": "105Pd", "quadrupole_coupling_size_MHz": 103, "highest_NQR_line_MHz": 30.8}}}, "structure": {"cell": {"a": 3.07, "c": 19.826}, "sites": [["Ti", "2g", 0, 0, 0.1619], ["Ti", "2g", 0, 0, 0.3291], ["Ti", "2h", 0.5, 0.5, 0.0745], ["Ti", "2h", 0.5, 0.5, 0.4165], ["Ni", "1a", 0, 0, 0], ["Pd", "1b", 0, 0, 0.5], ["Pd", "2h", 0.5, 0.5, 0.2457]], "relaxed_in": "r²SCAN", "starting_structure": "a guess, made by putting other elements into another crystal's structure, and relaxing or resizing it with learned potentials"}, "ground_state": {"method": "r²SCAN", "program": "our DFT code", "energy_above_hull_meV_per_atom": 3, "magnetic_order": "none"}, "notes_on_the_results": {"notes": ["The gradient at Pd1 and Pd2 is what is left of large parts that cancel. In our repeats of gradients over 0.3 × 10²¹ V/m² that passed our other checks, our DFT code's and VASP's sizes differed by over a quarter at 3 of 36 sites of Pd and 12 of 55 of Pt.", "At Ni, Pd1 and Pd2, a coarser mesh of k-points may change the gradient by up to a quarter, or by 0.04 × 10²¹ V/m² where it is small."]}, "run_times": {"this_property": ["Our DFT code, r²SCAN single point with electric field gradients (12 atoms, 968 k-points): 20 s on 16 vCPUs (AMD EPYC).", "Our DFT code, r²SCAN single point with electric field gradients (12 atoms, 512 k-points): 31 s on 4 vCPUs (AMD EPYC).", "Together these used 7.4 vCPU-minutes."]}}